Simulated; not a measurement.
{"formula": "Ca2AgGa2", "space_group": "C2/m", "property": "relaxed structure and formation energy", "method": {"name": "r²SCAN", "program": "dft", "known_error": "On alloys and other crystals with few anions or none in our tests, it missed measured formation enthalpies by 0.05 eV per atom and volumes by 1.5% on average. Its competing phases and elements may have used any of our builds. Put on one zero, their energies agreed within 0.13 meV per atom in nine of ten, but about one magnetic run in fifty ended in another state."}, "notes": ["A learned potential took the relaxation's first steps, and DFT finished it. No distortion of lower symmetry was looked for, except any that an order of spins or orbitals brings, so the crystal may be unstable against one.", "The hull is built from a list of measured and predicted phases of these elements, in the same method. Most of those were relaxed by a learned potential and then loosely by DFT, which in a few left the potential's cell as it was.", "In our tests the cohesive energies of 22 transition metals missed by 0.4 eV per atom on average, and a compound carries its elements' errors in proportion.", "The states at the Fermi level are averaged over about 0.1 eV.", "A label such as Ca1 counts that element's sites, in the structure's order.", "The formation energy is relative to fcc Ca, fcc Ag and α-Ga.", "Our list of phases has no other structure of this formula, so none was compared."], "values": {"formation_energy_eV_per_atom": -0.46, "energy_above_hull_meV_per_atom": 32, "cohesive_energy_eV_per_atom": 3.0, "band_gap_eV": 0.0, "states_at_fermi_level_per_eV_per_atom": 0.51, "unenhanced_sommerfeld_coefficient_mJ_per_K2_per_mol_of_atoms": 1.2, "density_g_per_cm3": 4.59, "volume_Å3_per_atom": 23.68, "magnetic_order": "none", "dimensions_of_bonding": 3, "is_polar": false, "nearest_neighbours_Å": {"Ga–Ga": 2.5, "Ag–Ga": 2.65, "Ca–Ga": 3.13, "Ca–Ag": 3.15}, "neighbours": {"Ca1": "4 Ag (2 at 3.15, 1 at 3.16 and 1 at 3.28 Å), 7 Ga at 3.23 to 3.33 Å and 4 Ca (1 at 3.71, 2 at 3.86 and 1 at 3.90 Å)", "Ca2": "6 Ga at 3.13 to 3.23 Å, 2 Ag at 3.41 Å and 6 Ca at 3.64 to 3.92 Å", "Ag": "4 Ga (2 at 2.65, 1 at 2.67 and 1 at 2.90 Å) and 6 Ca at 3.15 to 3.41 Å", "Ga1": "1 Ga at 2.55 Å, 3 Ag (2 at 2.65 and 1 at 2.90 Å) and 6 Ca at 3.18 to 3.33 Å", "Ga2": "1 Ga at 2.50 Å, 1 Ag at 2.67 Å (Ga–Ga–Ag 119°) and 7 Ca at 3.13 to 3.28 Å"}, "shortest_distances_of_other_pairs_Å": {"Ag–Ag": 3.84}, "lowest_mixture_of_other_formulas": [{"formula": "CaAgGa", "space_group": "Imm2", "share_of_atoms": 0.6, "formation_energy_eV_per_atom": -0.464, "structure_is_by_analogy": true}, {"formula": "CaGa", "space_group": "Cmcm", "share_of_atoms": 0.4, "formation_energy_eV_per_atom": -0.534, "structure_is_from": "the Materials Project"}], "energy_above_that_mixture_meV_per_atom": 32}, "structure": {"cell": {"a": 10.574, "b": 4.614, "c": 11.011, "beta": 118.17}, "sites": [["Ca", "4i", 0.014, 0, 0.3295], ["Ca", "4i", 0.1934, 0, 0.1099], ["Ag", "4i", 0.2735, 0, 0.6487], ["Ga", "4i", 0.3631, 0, 0.4374], ["Ga", "4i", 0.4883, 0, 0.1079]], "relaxed_in": "r²SCAN", "before_relaxation": {"source": "a calculated one from the Alexandria database", "space_group": "C2/m", "cell": {"a": 10.76, "b": 4.621, "c": 11.012, "beta": 117.89}, "sites": [["Ca", "4i", 0.011, 0, 0.3283], ["Ca", "4i", 0.1921, 0, 0.1088], ["Ag", "4i", 0.2748, 0, 0.6493], ["Ga", "4i", 0.3631, 0, 0.4378], ["Ga", "4i", 0.4853, 0, 0.1093]]}}, "notes_on_the_results": {"notes": ["No lower state came from starting with parallel or opposed spins."]}, "run_times": {"relaxation_and_ground_state": ["The learned potential PET-MAD, first guess at the structure, which DFT may not use (10 atoms): 18 s on 4 vCPUs (AMD EPYC).", "r²SCAN single point, 3 runs (10 atoms): from 11 s (192 k-points, light settings) to 25 s (50 k-points, spin-polarised) on 4 vCPUs (AMD EPYC), summing to 49 s.", "r²SCAN single point, 8 runs: from 11 s (10 atoms, 192 k-points, spin-polarised, light settings) to 25 s (20 atoms, 81 k-points, spin-polarised, light settings) on 16 vCPUs (AMD EPYC), summing to 2.0 min.", "r²SCAN relaxation (10 atoms, 192 k-points, 5 steps): 15 s on 16 vCPUs (AMD EPYC).", "r²SCAN single point with band energies (10 atoms, 240 k-points, bands at 278 k-points): 24 s on 16 vCPUs (AMD EPYC).", "Together these used 48 vCPU-minutes."]}}